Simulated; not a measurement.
{"material": "amorphous Ge₂₄Sb₁₅Se₄₂Te₁₉", "family": "infrared chalcogenide glasses", "design": {"base": "Se", "second": "Te", "second_percent": 19, "third": "Ge", "third_percent": 24, "fourth": "Sb", "fourth_percent": 15}, "nominal_atomic_percent": {"Ge": 24.0, "Sb": 15.0, "Se": 42.0, "Te": 19.0}, "method": "One cell of this glass, which learned potentials quenched from the melt and DFT then relaxed. One cell's values scatter about the glass's. The melts were cooled under a load, which was chosen to bring six trial glasses near their measured densities. So fast a quench leaves more disorder than a real glass has, and the composition may really crystallise or unmix. VASP then calculated the cells in r²SCAN+rVV10 at one k-point, without spin. A cell counts as relaxed if no force is over 0.15 eV/Å. A learned potential proposes how the ions follow a strain or a field, and directions in which it slides are pinned. That can leave one cell's modulus a fifth too high. The moduli are Voigt's averages, an upper bound. Neighbours are counted within 0.4 Å of the sum of their covalent radii but not across four-membered rings, and their means are over the atoms. The mean bond length averages each kind of bond's median. The formation energy is from the elements' crystals and molecules, whose runs had their own cutoff and k-meshes, with no correction. The electrons' responses are plain r²SCAN's. The spectrum is of independent electrons on a finer mesh, with the empty bands raised by HSE06's shift. Tauc's line is fitted where α is 100,000 to 400,000 per cm. The index is at 1550 nm, from that spectrum alone. The index leaves out the defects' absorption, below the Tauc gap or under 0.25 eV in r²SCAN. A nearly gapless cell's index can be a fifth from the others'.", "check_against_measurements": {"summary": "Against measurements on chalcogenide films and glasses, this method's mean error, and its root-mean-square error in a change, were: density 3% low and 4% (32 cases, and 1 with no value); Young's modulus 14% low and 20% (32 cases); index 7% high and 11% (18 cases); dielectric constant κ 4% high and 24% (8 cases, and 2 with no value); Tauc gap 22% low and 29% (27 cases). Over amorphous materials of all sorts, they were 1% high and 2% for 50 bond lengths, and 1% high and 13% for 53 coordination numbers. Between like materials the Tauc gap did no better than predicting no change. There were too few cases to judge dielectric constant κ. No formation energy or thermal conductivity was compared.", "properties": {"density": {"bar": "met", "least_change_taken_as_resolved": "10%"}, "Young's modulus": {"bar": "missed, with an error in a change of 20%, against a bar of 13% and 44% for predicting no change", "least_change_taken_as_resolved": "22%"}, "refractive index": {"bar": "missed, with an error in a change of 11%, against a bar of 3.5% and 22% for predicting no change", "least_change_taken_as_resolved": "13%"}, "mean bond length": {"bar": "missed, with an error in a change of 2.7% among films, against a bar of 2% and 22% for predicting no change", "least_change_taken_as_resolved": "4%"}, "mean coordination number": {"bar": "missed, with an error in a change of 13% (15% among films), against a bar of 10% and 69% for predicting no change", "least_change_taken_as_resolved": "17%"}}, "failed": {"Tauc gap, between like materials": "an error in a change of 29%, against a bar of 9% and 24% for predicting no change"}}, "atoms_in_the_cell": {"Ge": 24, "Sb": 16, "Se": 42, "Te": 19}, "density_g_per_cm3": 5.042, "youngs_modulus_gpa": 20.06, "mean_coordination": 2.634, "mean_bond_length_angstrom": 2.566, "formation_energy_ev_per_atom": -0.122, "static_dielectric_constant": 21.067, "refractive_index": 3.351, "tauc_gap_ev": 1.098, "bulk_modulus_gpa": 16.308, "shear_modulus_gpa": 7.745, "electronic_dielectric_constant": 10.21, "hse06_gap_between_levels_at_gamma_ev": 1.082, "failures": [], "structure_from_the_learned_potential": {"cubic_cell_side_angstrom": 14.482, "positions_angstrom": {"Ge": [[13.059, 13.172, 14.097], [10.006, 10.643, 13.98], [10.954, 7.081, 11.059], [3.498, 10.592, 9.167], [6.9, 5.839, 1.489], [0.398, 4.415, 12.01], [7.292, 1.215, 3.697], [5.146, 13.751, 14.114], [5.093, 12.704, 3.057], [3.932, 10.631, 0.703], [5.133, 4.57, 8.052], [8.971, 1.263, 10.622], [11.968, 13.754, 10.444], [7.156, 2.603, 13.923], [9.665, 8.275, 1.778], [8.033, 6.179, 9.255], [11.629, 2.169, 13.065], [11.536, 13.06, 6.815], [11.704, 7.804, 3.291], [14.348, 4.922, 3.553], [13.197, 6.729, 6.608], [3.039, 1.986, 13.023], [9.553, 3.832, 2.284], [6.334, 4.836, 4.404]], "Sb": [[10.321, 0.974, 6.904], [7.347, 12.583, 6.243], [3.199, 6.796, 0.953], [9.955, 8.486, 7.711], [6.041, 9.422, 1.951], [2.983, 13.809, 8.024], [7.35, 9.309, 11.001], [0.751, 9.289, 3.742], [1.35, 3.772, 7.948], [0.517, 0.983, 4.859], [5.231, 1.491, 10.594], [13.553, 7.782, 10.113], [13.494, 8.911, 13.705], [1.023, 10.86, 6.244], [2.244, 7.146, 9.714], [11.895, 0.555, 2.435]], "Se": [[5.432, 4.143, 2.3], [8.368, 1.648, 1.554], [1.63, 12.051, 9.368], [13.539, 10.065, 11.403], [4.009, 11.913, 13.154], [13.089, 13.086, 5.073], [4.737, 6.177, 9.707], [7.367, 7.891, 7.76], [7.682, 6.689, 3.58], [7.599, 10.19, 13.393], [13.856, 13.765, 11.922], [12.718, 9.75, 4.213], [10.902, 8.194, 14.003], [7.509, 2.973, 5.31], [2.654, 12.844, 5.608], [4.824, 5.758, 5.997], [7.802, 6.749, 11.538], [13.123, 8.858, 7.724], [11.293, 6.345, 5.216], [7.37, 3.99, 8.625], [10.367, 5.87, 8.902], [6.778, 0.257, 12.694], [5.088, 0.352, 4.14], [5.885, 10.832, 4.245], [8.763, 5.129, 0.29], [0.9, 2.849, 10.347], [13.706, 11.083, 0.585], [3.842, 1.036, 0.578], [4.013, 2.503, 8.087], [1.76, 6.331, 12.221], [0.968, 2.891, 13.782], [2.331, 9.026, 14.449], [5.632, 7.118, 14.41], [9.576, 10.66, 1.936], [9.291, 2.884, 12.535], [13.397, 5.071, 8.261], [12.772, 12.343, 8.722], [2.913, 12.137, 2.286], [3.34, 9.123, 11.024], [6.636, 12.882, 1.265], [4.521, 3.555, 12.04], [3.086, 0.238, 11.384]], "Te": [[7.815, 0.28, 7.956], [3.976, 7.961, 3.37], [12.384, 4.882, 12.422], [9.79, 11.096, 6.124], [1.847, 3.667, 2.49], [13.327, 6.421, 1.737], [12.993, 3.102, 4.852], [9.014, 13.857, 4.254], [10.627, 13.925, 0.109], [5.515, 12.204, 9.056], [3.179, 9.139, 7.038], [11.927, 3.074, 1.132], [9.662, 13.236, 11.399], [0.329, 1.061, 7.658], [14.451, 14.438, 1.437], [0.992, 6.716, 5.263], [2.704, 2.938, 4.992], [11.493, 1.729, 9.53], [10.064, 9.787, 10.24]]}}, "structure_relaxed_by_dft": {"cubic_cell_side_angstrom": 14.591, "positions_angstrom": {"Ge": [[13.125, 13.285, 14.192], [10.165, 10.682, 14.091], [10.997, 7.132, 11.19], [3.512, 10.693, 9.18], [6.98, 5.91, 1.44], [0.492, 4.406, 12.053], [7.368, 1.197, 3.669], [5.234, 13.877, 14.229], [5.13, 12.807, 3.06], [3.973, 10.739, 0.708], [5.106, 4.557, 8.003], [9.034, 1.249, 10.764], [12.024, 13.808, 10.545], [7.296, 2.703, 14.047], [9.733, 8.39, 1.775], [8.01, 6.222, 9.362], [11.769, 2.207, 13.235], [11.608, 13.107, 6.868], [11.771, 7.838, 3.343], [14.541, 5.009, 3.685], [13.3, 6.753, 6.745], [3.147, 2.003, 13.103], [9.58, 3.877, 2.304], [6.373, 4.819, 4.348]], "Sb": [[10.401, 0.929, 6.959], [7.361, 12.757, 6.273], [3.263, 6.877, 0.933], [9.933, 8.51, 7.758], [6.068, 9.531, 1.982], [2.976, 13.93, 8.051], [7.4, 9.344, 11.136], [0.659, 9.308, 3.855], [1.259, 3.709, 8.043], [0.577, 0.932, 4.854], [5.362, 1.535, 10.665], [13.555, 7.802, 10.266], [13.637, 8.991, 13.835], [0.95, 11.006, 6.309], [2.198, 7.214, 9.731], [11.971, 0.686, 2.47]], "Se": [[5.532, 4.156, 2.2], [8.474, 1.634, 1.526], [1.653, 12.161, 9.421], [13.553, 10.121, 11.531], [4.06, 12.049, 13.281], [13.135, 13.197, 5.105], [4.642, 6.221, 9.576], [7.333, 7.964, 7.893], [7.755, 6.664, 3.593], [7.743, 10.207, 13.538], [13.94, 13.772, 11.981], [12.775, 9.777, 4.367], [11.062, 8.223, 14.158], [7.553, 2.967, 5.28], [2.618, 12.966, 5.637], [4.839, 5.723, 5.927], [7.664, 6.764, 11.644], [13.128, 8.878, 7.861], [11.461, 6.333, 5.261], [7.344, 4.04, 8.673], [10.359, 5.951, 8.97], [6.843, 0.301, 12.803], [5.158, 0.352, 4.138], [5.887, 10.937, 4.277], [8.869, 5.174, 0.267], [0.8, 2.76, 10.398], [13.828, 11.212, 0.573], [3.906, 1.049, 0.572], [4.018, 2.483, 8.153], [1.892, 6.305, 12.225], [1.094, 2.933, 13.848], [2.392, 9.123, 14.52], [5.699, 7.246, 14.51], [9.781, 10.781, 1.957], [9.439, 2.894, 12.63], [13.457, 5.074, 8.386], [12.821, 12.401, 8.798], [2.944, 12.26, 2.283], [3.316, 9.198, 11.015], [6.703, 12.965, 1.28], [4.595, 3.595, 12.083], [3.223, 0.263, 11.452]], "Te": [[7.909, 0.265, 8.067], [4.027, 8.027, 3.344], [12.628, 4.963, 12.527], [9.783, 11.197, 6.252], [1.984, 3.841, 2.619], [13.6, 6.58, 1.859], [13.172, 3.131, 4.888], [9.084, 13.947, 4.27], [10.71, 14.154, 0.118], [5.541, 12.305, 9.133], [3.134, 9.29, 7.032], [11.981, 3.234, 1.157], [9.736, 13.318, 11.576], [0.256, 1.008, 7.642], [14.49, 0.044, 1.389], [1.023, 6.795, 5.458], [2.77, 2.863, 5.053], [11.542, 1.663, 9.615], [10.118, 9.783, 10.307]]}}, "run_times": ["melt and quench on a learned NEP in LAMMPS, and an anneal on PET-MAD-S 1.6, 6 runs (95 to 101 atoms): 962 to 1,019 s each on 4 vCPUs (AMD EPYC).", "r²SCAN+rVV10 relaxation in VASP, 6 runs (95 to 101 atoms): 416 to 4,413 s each on 16 vCPUs (AMD EPYC, Intel Xeon).", "r²SCAN response to a field in VASP, 4 runs (95 to 101 atoms): 1,569 to 3,709 s each on 16 vCPUs (AMD EPYC).", "r²SCAN+rVV10 force constants in VASP, 4 runs (95 to 101 atoms): 500 to 769 s each on 16 vCPUs (AMD EPYC, Intel Xeon).", "r²SCAN+rVV10 elastic constants in VASP, 6 runs (95 to 101 atoms): 667 to 1,718 s each on 16 vCPUs (AMD EPYC, Intel Xeon).", "HSE06 levels in VASP, 4 runs (95 to 101 atoms): 196 to 283 s each on 16 vCPUs (AMD EPYC).", "r²SCAN optical spectrum in VASP, 4 runs (95 to 101 atoms): 372 to 768 s each on 16 vCPUs (AMD EPYC, Intel Xeon)."]}